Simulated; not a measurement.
{"formula": "V2CoPt", "space_group": "P4/mmm", "property": "magnetic ground state among collinear orders", "method": {"name": "r²SCAN", "program": "dft", "known_error": "On metals of V to Ni other than oxides and halides in our tests, it told rightly whether a magnet has a net moment or is an antiferromagnet in 82 of 96, made strong magnets' net moments 14% too large on average, and gave moments to 13 of 22 that have no magnetic order. Its competing phases and elements may have used any of our builds. Put on one zero, their energies agreed within 0.13 meV per atom in nine of ten, but about one magnetic run in fifty ended in another state."}, "notes": ["The moments are spins alone, and a site's is that within a sphere whose radius is about 0.4 of its atom's shortest bond.", "The values with spin–orbit coupling rest on a further run, with no atom moved and the spins started along c. All the others leave it out.", "r²SCAN puts the magnetic metals Cr, Fe and Co too low in energy beside many of their compounds, so one that has been made can seem unstable, most of all where that element is among its competing phases.", "Plain r²SCAN's moments in the antiferromagnetic metals that we tested were about right where the measured ones are large, but 1 to 2 μB too high where those are about 2 μB or less. Plain r²SCAN also gives moments, small or large, to many metals that have no magnetic order."], "caution": "Some of these results are doubtful; see the notes after them.", "values": {"magnetic_order": "antiferromagnetic", "kind_of_order_is_decided_in_this_method": true, "net_moment_μB_per_formula_unit": 0.0, "site_moments_μB": {"V": [0.62, -0.62], "Co": [1.34, -1.34], "Pt": [0.04, -0.04]}, "with_spin_orbit": {"sizes_of_spin_moments_μB": {"V": 0.66, "Co": 1.33}}, "without_it_on_the_same_k_points": {"sizes_of_spin_moments_μB": {"V": 0.68, "Co": 1.33}}, "list_of_orders": [{"order": "the ground state's order (spins opposed in half of the Co–V pairs at 2.50 Å, all of the V–V pairs at 2.70 Å, none at 3.21 Å and none at 3.90 Å)", "energy_meV_per_magnetic_atom": -10.3}, {"order": "spins opposed in half of the Co–V pairs at 2.50 Å, all of the V–V pairs at 2.70 Å, all at 3.21 Å and all at 3.90 Å (0.4 μB on V)", "energy_meV_per_magnetic_atom": -5.4}, {"order": "spins opposed in half of the Co–V pairs at 2.50 Å, all of the V–V pairs at 2.70 Å, none at 3.21 Å and all at 3.90 Å", "energy_meV_per_magnetic_atom": -3.5}, {"order": "parallel spins (0.5 μB on V)", "energy_meV_per_magnetic_atom": 0}]}, "structure": {"cell": {"a": 2.678, "c": 7.264}, "sites": [["V", "2g", 0, 0, 0.2299], ["Co", "1c", 0.5, 0.5, 0], ["Pt", "1d", 0.5, 0.5, 0.5]], "relaxed_in": "r²SCAN", "starting_structure": "a calculated one from the Alexandria database"}, "ground_state": {"method": "r²SCAN", "program": "dft", "energy_above_hull_meV_per_atom": 78}, "notes_on_the_results": {"notes": ["By their coarse meshes of k-points, the list's energies can be several meV off.", "Spins are opposed in half of the Co–V pairs at 2.52 Å and in all of the Co–Co pairs at 2.68 Å. The spins form alternating (110) layers, 1.9 Å apart.", "This is the lowest state found from 14 collinear starts. The list's distances and energies, per V or Co atom, are from rougher runs with fewer k-points, on the structure relaxed from parallel spins. With the two compared states relaxed and with the full k-points, this state lies 21 meV per V or Co atom below parallel spins. The list leaves out further states, from +0.6 up.", "In its magnetic order, a distortion strains the crystal by up to 0.4%, which is averaged out in the structure that is given."]}}